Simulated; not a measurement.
{"formula": "Ca2Ni4ZnP3", "space_group": "P-4m2", "property": "plasma frequency and Fermi velocity", "method": {"name": "r²SCAN", "program": "The DFT code and BoltzTraP2 26.3.1", "known_error": "In our tests on 28 metals, its plasma frequencies missed the measured ones by 13% in the median and were mostly too high, most of all in the magnets Fe and FeSn, at 1.7 and 2.6 times the measured."}, "notes": ["BoltzTraP2 interpolated the bands from 2256 irreducible k-points. The sums over the Fermi surface are at 300 K, without spin–orbit coupling. The plasma frequency is Drude's, unscreened. All electrons are taken to have one mean free path λ, which isn't calculated. Correlations that make electrons heavier are left out."], "structure": {"cell": {"a": 3.933, "c": 9.36}, "sites": [["Ca", "2g", 0, 0.5, 0.2461], ["Ni", "1a", 0, 0, 0], ["Ni", "1b", 0.5, 0.5, 0], ["Ni", "2g", 0, 0.5, 0.6329], ["Zn", "1c", 0.5, 0.5, 0.5], ["P", "1d", 0, 0, 0.5], ["P", "2g", 0, 0.5, 0.8709]], "relaxed_in": "r²SCAN", "starting_structure": "a calculated one from the Alexandria database"}, "values": {"plasma_frequency_eV": 4.13, "rms_fermi_velocity_1e5_m_per_s": 4.18, "resistivity_times_mean_free_path_1e-16_ohm_m2": 12.8, "lowest_plasma_frequency_eV": 3.4, "highest_plasma_frequency_eV": 4.45, "resistivity_times_mean_free_path_along_best_axis_1e-16_ohm_m2": 10.9, "resistivity_times_mean_free_path_along_worst_axis_1e-16_ohm_m2": 19.5}, "ground_state": {"method": "r²SCAN", "program": "dft", "energy_above_hull_meV_per_atom": 44, "magnetic_order": "none"}, "notes_on_the_results": {"notes": ["The plasma frequency is 4.45 eV in the ab plane and 3.40 along c, with a root mean square of 4.13. On their own k-mesh, these sums have 0.54 states per eV and atom at the Fermi level.", "The resistivity times λ is 10.9 × 10⁻¹⁶ Ω m² in the ab plane and 19.5 along c, with a harmonic mean of 12.8."]}, "run_times": {"this_property": ["r²SCAN single point with band energies (10 atoms, 294 k-points, bands at 60 k-points): 29 s on 4 vCPUs (AMD EPYC).", "r²SCAN single point with band energies, 9 runs (10 atoms, 294 k-points): from 15 s (bands at 147 k-points) to 32 s (bands at 1,128 k-points) on 16 vCPUs (AMD EPYC), summing to 3.8 min.", "BoltzTraP2, band interpolation and Boltzmann transport, 5 runs (10 atoms, 7 bands): from 5 s (147 irreducible k-points) to 56 s (2,256 irreducible k-points) on 4 vCPUs (AMD EPYC), summing to 86 s.", "Together these used 68 vCPU-minutes."]}}